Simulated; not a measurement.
{"formula": "CaPtO3", "space_group": "Cmcm", "property": "the elastic constants, and the bulk, shear and Young's moduli", "method": {"name": "small strains, starting from the crystal as relaxed in vdW-DF3-opt2", "program": "VASP 6.6.1", "run_in": "vdW-DF3-opt2", "as_run": ["VASP strained the relaxed crystal, in vdW-DF3-opt2."], "in_general": "The cell is strained slightly along each independent direction, its atoms are relaxed, and the elastic constants are read from the stresses, in the ground state's own method and magnetic order. The moduli are Hill's means for a dense polycrystal at 0 K. They say how a perfect crystal gives at first, and nothing of when it yields or breaks. Our DFT code, VASP or ABINIT gives the forces and stresses, and our own scripts fit the constants to them. Outside our DFT code they also relax the atoms, and they correct VASP's stress for its cutoff."}, "notes": ["VASP strained the relaxed crystal, in vdW-DF3-opt2."], "values": {"bulk_modulus_in_GPa": 162, "shear_modulus_in_GPa": 75, "Young's_modulus_in_GPa": 196}, "structure": {"cell": {"a": 3.156, "b": 9.853, "c": 7.362}, "sites": [["Ca", "4c", 0, 0.2493, 0.25], ["Pt", "4a", 0, 0, 0], ["O", "4c", 0, 0.9154, 0.25], ["O", "8f", 0, 0.3707, 0.5469]], "relaxed_in": "vdW-DF3-opt2", "starting_structure": "a measured one from the Crystallography Open Database"}, "notes_on_the_results": {"notes": ["Elastic constants in GPa (atoms relaxed under strains of about 1%, x along a and y in the plane of a and b): C₁₁ = 349, C₁₂ = 97.8, C₁₃ = 67.5, C₂₂ = 220, C₂₃ = 126, C₃₃ = 316, C₄₄ = 69.0, C₅₅ = 46.2, C₆₆ = 88.9.", "A polycrystal, by Hill's mean: bulk modulus 162 GPa, shear modulus 75.4 GPa, Young's modulus 196 GPa, Poisson's ratio 0.30."]}, "run_times": {"this_calculation": ["The learned potential PET-OMat, finite-difference Hessian to precondition DFT's relaxation, 7 runs (10 atoms): 7 to 15 s each on 4 vCPUs, summing to 92 s.", "VASP, vdW-DF3-opt2 relaxation in a fixed cell for the elastic constants, 7 runs (10 atoms, 162 k-points): from 2.1 min (2 steps) to 4.5 min (3 steps) on 16 vCPUs, summing to 23 min.", "Together these used 6.2 vCPU-hours."]}}